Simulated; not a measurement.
{"fragment": "BBB", "formula": "B3", "face": "δ-Ni₂Si(100)", "about": "Part of a survey of atoms and small clusters of C, B, Si and P, some with N or O, which a precursor or co-reactant might leave in the thermal atomic layer deposition of Ni2Si on itself. The slab was cut from the crystal at rev-vdW-DF2's lattice (a = 5.016, b = 3.715, c = 7.040 Å), and is 6.9 Å thick, with its lowest 44% of atoms held and Ni outermost. In rev-vdW-DF2 it had the lowest surface energy, by only 1 to 3%, of 57 endings of 9 low-index faces that aren't polar, each in its smallest cell, at chemical potentials midway between those of the film's equilibria with its two neighbouring solids. In rev-vdW-DF2's tests of this slab with Cl, CO and an adatom, a finer k-mesh than the energies' moved an energy of adsorption by up to 0.007 eV (0.5%), a wider cell (where the site was the same) by 0.009 eV (0.7%), and more held layers by 0.07 eV (5.0%), where the percentages are of those energies' mean size. The film is taken to be this form of the crystal, though it may grow in another, or be amorphous.", "method": "Plane-wave PAW DFT. rev-vdW-DF2 made the structures and vibrations, from starts that learned potentials proposed, and r²SCAN+rVV10, optB88-vdW and RPBE are single points on those structures. optB88-vdW is close kin to rev-vdW-DF2, so their agreement shows little, and RPBE has no dispersion, so it binds large fragments too weakly. A star marks what is adsorbed. Each fragment is alone in its cell on a clean face, where a film that grows is crowded and rough. Energies are electronic, with no zero-point energy unless they say so. The slab is Ni48Si24, with its lowest 32 atoms held, in a cell of 1.05 nm² by 20 Å, with a dipole correction. Its k-mesh is 2×2 shifted for structures and 3×3 for energies, which are extrapolated from a Gaussian smearing of 0.2 eV. Each energy had a search for lower electronic states. rev-vdW-DF2's also tested for a magnet, and the other methods have spin only where it found one. Free molecules and solids were relaxed in rev-vdW-DF2 too, in cells and meshes of their own, and each method has one cutoff for them and the slab. Atoms count as bonded within 1.22 times the sum of their covalent radii plus 0.1 Å, and hollows of different stacking aren't told apart. Wavenumbers are with the slab held still, so by the reduced mass the stretch of a bond to one of its atoms is too low, by up to about half where that atom is much the lighter.", "search": "The learned potential PET-MAD relaxed 112 starts, which were made by docking it at random sites. It then tried 64 changes to the lowest. Another learned potential relaxed 144 more starts. DFT relaxed 5 of the proposed structures.", "known_errors": ["Against 9 binding energies of H, O and small molecules on Ru, Rh and Ir, derived from measurements, the mean absolute error was 0.33 eV (29% of the mean size) in rev-vdW-DF2, 0.49 (43%) in r²SCAN+rVV10, 0.33 (29%) in optB88-vdW and 0.29 (25%) in RPBE. In rev-vdW-DF2, all of them were too strong. RPBE's error is mostly that of NH₃ and two alkanes, which it binds too weakly or not at all. In rev-vdW-DF2, 7 differences between them of over 0.2 eV (0.61 on average) were 25% off, and 100% had the right sign. So rev-vdW-DF2 missed our pass mark (0.2 eV and 25%, with differences under 50% off and 85% right in sign). Trends between faces are barely tested. No measured case had a halogen, a precursor or a large ligand, or was on Mo or a compound.", "No measured case had B, Si, P, a bare cluster or a C–C scission, and the error in an energy of formation grows with each atom.", "A random 75 early fragments were searched again, about three times as hard and from another seed. In rev-vdW-DF2 that found a state over 0.1 eV lower (3% of a mean formation energy) in 6 of them, by at most 0.8 eV. The larger ones among them had had about 50 to 65 starts on PET-MAD, where later ones have 112."], "first_starts_that_became_something_else_on_PET-MAD": {"cyclo[BBB]*": 19}, "formation_energy_eV": {"reaction": "3 BH3(g) → BBB* + 4.5 H2(g)", "rev-vdW-DF2": -2.03, "r²SCAN+rVV10": -2.02, "optB88-vdW": -1.58, "RPBE": -1.51, "range": "0.52 eV, 29% of their mean size (0.45 eV without RPBE)", "signs": "agree"}, "formation_energy_per_atom_eV": {"rev-vdW-DF2": -0.68, "r²SCAN+rVV10": -0.67, "optB88-vdW": -0.53, "RPBE": -0.5}, "in_rev-vdW-DF2": {"bonded": "B to 4 Ni and 2 Si; B to 2 Ni; B to 4 Ni and 1 Si", "bonds_to_the_slab_Å": {"B1–Ni(s)": [2.08, 2.15, 2.34, 2.34], "B1–Si(s)": [2.19, 2.19], "B2–Ni(s)": [2.07, 2.07], "B3–Ni(s)": [2.08, 2.08, 2.28, 2.28], "B3–Si(s)": [2.11]}, "own_bonds_Å": {"B1–B2": 1.61, "B2–B3": 1.61}, "bader_charge_e": -0.83, "bader_charges_e": {"B1": -0.34, "B2": -0.27, "B3": -0.22}, "work_function_eV": {"clean": 4.95, "with_it": 5.07}, "d_band_centre_of_the_bonded_atoms_when_clean_eV": -1.59, "largest_move_of_a_slab_atom_Å": 0.75, "wavenumbers_cm-1": "240 304 336 367 400 416 482 851 1134", "poses_and_their_eV_above_it_on_the_structures_mesh": [["B to 4 Ni and 2 Si; B to 2 Ni; B to 4 Ni and 1 Si", 0.0], ["B to 4 Ni and 1 Si; B to 2 Ni; B to 4 Ni and 2 Si", 0.0], ["B to 3 Ni and 1 Si; B to 1 Ni and 2 Si; B to 3 Ni and 2 Si", 0.16], ["B to 3 Ni and 2 Si; B to 1 Ni and 2 Si; B to 3 Ni and 1 Si", 0.16], ["B to 4 Ni and 1 Si; B to 3 Ni and 1 Si; B to 4 Ni and 2 Si", 0.28]], "structure_Å": "B1 0.00 0.00 0.07; B2 -0.92 -0.97 0.97; B3 -2.01 -2.12 0.72; Ni(s) -0.45 -0.48 -1.98; Ni(s) 1.18 1.24 -1.11; Si(s) 1.89 -0.91 -0.56; Si(s) -1.01 1.84 -0.56; Ni(s) 0.01 -2.31 -0.31; Ni(s) -2.31 -0.11 -0.31; Si(s) -2.08 -2.20 -1.38; Ni(s) -3.97 -1.98 0.04; Ni(s) -1.77 -4.07 0.04"}, "run_times": ["a search for a fragment's poses with the learned potential PET-MAD (75 atoms): 488 s on 16 vCPUs (Intel Xeon).", "relaxations with a learned potential, and not DFT (75 atoms): 17 s on one shared H100.", "rev-vdW-DF2 relaxation of a slab, 6 runs (72 to 75 atoms): 23 to 59 s each on 16 vCPUs (AMD EPYC).", "rev-vdW-DF2 single point on a slab, with a search for lower electronic states, 3 runs (72 to 75 atoms): 23 to 330 s each on 16 vCPUs (AMD EPYC).", "r²SCAN+rVV10 single point on a slab, with a search for lower electronic states, 2 runs (72 to 75 atoms): 119 to 377 s each on 16 vCPUs (AMD EPYC, Intel Xeon).", "optB88-vdW single point on a slab, with a search for lower electronic states, 2 runs (72 to 75 atoms): 31 to 42 s each on 16 vCPUs (AMD EPYC).", "RPBE single point on a slab, with a search for lower electronic states, 2 runs (72 to 75 atoms): 31 to 55 s each on 16 vCPUs (AMD EPYC, Intel Xeon).", "rev-vdW-DF2 force constants of an adsorbate by finite differences in the DFT code (75 atoms): 224 s on 16 vCPUs (AMD EPYC)."]}